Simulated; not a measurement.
{"material": "amorphous SiO₂/largely crystalline HfO₂ with an oxide layer of 75% Li and 25% Pr", "family": "dipole layers between amorphous silica and largely crystalline hafnia", "design": {"dopant": "Pr", "codopant": "Li", "share": 75}, "added_cations_1e14_per_cm2": {"Li": 5.44, "Pr": 1.81}, "method": "Learned potentials made this structure. NEP89 quenched the two films, and PET-MAD relaxed them, and then, with every mass set to 25 u, melted the middle of the stack at 5000 K, held it at 3200 K for 4.5 ps, cooled it to 1400 K in 9 ps and then to 100 K, and relaxed it. r²SCAN in our DFT code at 500 eV (PAW, Γ point, dipole correction) then relaxed it for up to 12 steps, towards 0.12 eV/Å. Atoms tagged 0 stayed where the potentials put them, and those tagged 2 moved as one body. The undoped stacks' and crystalline oxides' values were calculated beforehand in our DFT code, with the same PAW files. A threshold shift is the vacuum step of a blank, which is the same stack with a layer of HfO₂, less this stack's. The learned potential is poor for open 4f shells, so it melted La in place of Pr, and only the DFT relaxation tells the two apart. There Pr is trivalent, with its 4f electrons held in the core, so their levels are left out of the gap.", "check_against_measurements": "This method missed its check: for six elements, differences between mean shifts were 0.32 V off, where 0.25 was allowed and predicting no change gives 0.44. That supports a large change's direction, and not its size. The other quantities are unchecked. No measured shift was compared for Li. No measured shift was compared for Pr.", "limits": "There is no silicon channel, gate metal or fixed charge, and the layer was put at the interface by hand. The potentials have no explicit long-range electrostatics. PET-MAD's energies favour large dipoles more than r²SCAN's do, so it probably exaggerates differences between layers. The slab's free faces can set its gap. The melt's height is fixed by an assumed volume for each oxide, which the added thickness mostly repeats.", "note": "This is one small glass. Its step scatters from glass to glass by 0.6 to 1.2 V, depending on the layer, so only the mean of many is a prediction. A state's shares are as our DFT code divides it among the atoms, and another division would give other shares.", "caution": "Some of these results are doubtful; see the notes after them.", "zero_of_the_shifts": "The blank only adds HfO₂ to HfO₂, which should shift nothing, yet its vacuum step lies 0.26 ± 0.05 V from that of the stack with no layer, for an unknown cause. So the zero of these shifts is unsure by about that much, and those from the blank were mostly more negative than the measured ones.", "threshold_shift_of_all_cells_V": {"mean": -0.906, "standard_error": 0.068, "cells": 128, "mean_from_the_stack_with_no_layer": -0.641}, "r2SCAN": {"vacuum_step_hafnia_less_silica_eV": 0.657, "slab_gap_eV": 3.767, "highest_filled_state_shares": {"Si": 0.0, "O": 0.95, "Hf": 0.05, "Pr": 0.0, "Li": 0.0}, "lowest_empty_state_shares": {"Si": 0.22, "O": 0.72, "Hf": 0.0, "Pr": 0.01, "Li": 0.04}, "threshold_shift_V": -2.962, "largest_force_left_eV_per_angstrom": 0.11, "dopants": {"Li": {"effective_coordination_number": 3.39, "oxygen_bond_angstrom": 1.982, "share_of_its_oxygens_on_Si": 0.3, "share_of_its_oxygens_on_Hf": 0.75}, "Pr": {"effective_coordination_number": 5.5, "oxygen_bond_angstrom": 2.4, "share_of_its_oxygens_on_Si": 0.83, "share_of_its_oxygens_on_Hf": 0.58}}, "Si_O_Si_bridges": 41, "oxygens_on_one_Si": 14, "O_O_bonds": 0}, "structure_from_the_learned_potentials": {"cell_angstrom": [10.5, 10.5, 28.0], "elements": "Si O Si Si Si O O Si O O Si O O O O O Si O Si O O O O Si O Si Si O O O O Si O O O Si Si Si O O O Si Si Si Si O Si O O O O O O Si O O Si O O O O O O O O O Si O O Si O O Hf Hf O O O O Hf O Hf O O O O O O O Hf O O O O Hf Hf O O O Hf Hf O O Hf Hf O O O Hf O O O O O O O Hf Hf O Hf O O O O O O O O Hf O Hf O Hf Hf O O Hf O Hf O Hf O Hf Hf O Pr O O Li Li Li O O O Li Pr O Li Li", "tags": "00010100000110000111010101100011010000111011011010101100001101001110101121222121112211121121222212212221221122112221221111221112121121122122111111111111111111", "positions_angstrom": [[4.517, 4.554, 6.203], [3.075, 4.313, 6.897], [4.161, 9.939, 6.22], [9.428, 7.758, 12.044], [8.043, 7.101, 6.286], [3.925, 0.479, 10.333], [4.951, 3.144, 5.547], [3.866, 0.668, 8.701], [1.1, 3.578, 8.563], [8.564, 9.489, 8.652], [5.426, 1.963, 6.564], [1.395, 1.874, 12.042], [8.243, 5.284, 16.506], [9.339, 2.092, 8.292], [1.422, 2.11, 6.456], [8.844, 5.83, 5.69], [1.598, 0.598, 7.037], [9.994, 0.57, 10.631], [3.623, 9.779, 11.469], [8.914, 8.614, 10.753], [9.036, 8.365, 6.348], [5.616, 6.537, 12.158], [6.899, 2.22, 7.129], [6.982, 5.719, 12.564], [2.257, 0.732, 8.515], [4.716, 7.012, 10.938], [8.697, 10.161, 10.225], [7.51, 6.721, 7.784], [4.508, 1.939, 7.918], [8.569, 0.456, 6.395], [3.139, 6.574, 11.142], [1.959, 7.345, 12.066], [5.689, 4.797, 7.31], [3.842, 4.776, 15.183], [2.621, 10.382, 6.001], [6.006, 6.187, 8.082], [9.541, 4.578, 6.405], [8.461, 1.982, 6.91], [4.722, 8.653, 11.009], [5.553, 6.371, 9.632], [0.382, 7.115, 11.653], [9.264, 9.726, 7.185], [9.291, 2.843, 14.275], [4.409, 1.353, 13.628], [1.624, 3.633, 7.01], [9.962, 3.236, 10.513], [10.432, 1.934, 11.465], [5.227, 0.574, 5.749], [8.294, 6.612, 12.125], [0.638, 4.596, 6.146], [7.653, 9.387, 15.106], [5.017, 7.252, 7.362], [2.065, 6.902, 13.61], [9.086, 8.727, 14.761], [9.304, 4.631, 8.039], [4.519, 5.859, 5.212], [5.155, 7.275, 5.735], [0.322, 10.137, 7.229], [4.58, 2.439, 12.462], [2.235, 8.933, 11.647], [6.736, 7.377, 5.351], [3.643, 0.028, 12.934], [4.384, 8.617, 5.314], [4.37, 9.854, 7.86], [6.754, 5.723, 14.172], [0.31, 5.372, 15.737], [9.245, 5.59, 15.261], [8.979, 3.137, 5.888], [10.33, 9.523, 15.465], [10.008, 3.449, 8.924], [0.418, 2.57, 19.06], [7.384, 0.425, 10.635], [3.789, 2.836, 21.267], [2.117, 1.096, 18.623], [9.032, 1.425, 20.782], [3.791, 1.464, 22.742], [2.042, 3.954, 20.965], [5.334, 4.887, 17.378], [0.29, 2.839, 21.263], [7.356, 2.52, 19.17], [6.777, 0.732, 15.886], [3.647, 10.333, 18.79], [5.537, 1.425, 20.781], [3.787, 6.723, 22.713], [9.082, 4.446, 14.093], [6.166, 7.379, 16.855], [7.297, 7.879, 19.155], [2.044, 9.21, 20.953], [5.442, 5.961, 15.6], [1.914, 7.568, 16.977], [7.289, 4.284, 22.786], [2.367, 4.744, 17.173], [3.786, 4.281, 22.788], [0.292, 8.094, 21.234], [5.537, 5.432, 22.351], [9.038, 3.951, 20.971], [9.16, 7.911, 17.16], [3.795, 9.52, 22.772], [9.042, 0.169, 22.359], [0.504, 3.766, 17.259], [5.537, 3.952, 20.976], [0.291, 4.284, 22.78], [7.292, 8.09, 21.238], [3.788, 3.259, 16.784], [0.288, 6.724, 22.705], [5.535, 6.679, 20.759], [5.846, 2.447, 16.701], [9.092, 1.401, 18.68], [5.546, 9.208, 20.956], [2.041, 6.683, 20.755], [9.468, 8.93, 13.158], [10.468, 5.209, 18.492], [7.286, 1.466, 22.743], [0.293, 9.521, 22.772], [0.291, 1.465, 22.733], [9.046, 6.561, 18.655], [3.793, 8.091, 21.235], [7.286, 6.724, 22.714], [7.231, 3.766, 17.622], [4.062, 7.674, 18.868], [7.917, 0.29, 17.506], [0.205, 0.08, 18.514], [9.033, 6.68, 20.756], [7.296, 9.521, 22.777], [3.685, 2.57, 18.764], [9.139, 7.088, 14.7], [0.212, 7.829, 19.161], [2.041, 5.432, 22.344], [4.038, 7.418, 15.531], [7.286, 2.838, 21.269], [0.119, 2.593, 15.144], [2.309, 6.19, 15.528], [9.039, 5.432, 22.346], [3.589, 1.84, 14.939], [9.063, 2.883, 17.284], [5.544, 0.17, 22.36], [2.045, 1.427, 20.78], [0.39, 8.874, 17.416], [9.042, 9.209, 20.954], [2.045, 0.17, 22.358], [7.381, 5.269, 18.959], [5.796, 6.602, 18.69], [3.736, 8.959, 17.309], [1.953, 2.222, 16.891], [6.926, 2.112, 12.19], [5.252, 10.004, 16.466], [5.874, 0.793, 13.983], [8.307, 7.649, 9.306], [7.515, 8.833, 17.469], [5.891, 8.669, 15.326], [7.948, 2.114, 14.767], [2.105, 10.115, 16.789], [9.417, 2.142, 12.759], [3.01, 2.466, 11.491], [1.464, 0.771, 14.802], [7.052, 4.305, 11.85], [5.117, 1.111, 18.987], [1.625, 6.337, 18.875]]}, "structure_after_r2SCAN": {"cell_angstrom": [10.5, 10.5, 28.0], "elements": "Si O Si Si Si O O Si O O Si O O O O O Si O Si O O O O Si O Si Si O O O O Si O O O Si Si Si O O O Si Si Si Si O Si O O O O O O Si O O Si O O O O O O O O O Si O O Si O O Hf Hf O O O O Hf O Hf O O O O O O O Hf O O O O Hf Hf O O O Hf Hf O O Hf Hf O O O Hf O O O O O O O Hf Hf O Hf O O O O O O O O Hf O Hf O Hf Hf O O Hf O Hf O Hf O Hf Hf O Pr O O Li Li Li O O O Li Pr O Li Li", "tags": "00010100000110000111010101100011010000111011011010101100001101001110101121222121112211121121222212212221221122112221221111221112121121122122111111111111111111", "positions_angstrom": [[4.517, 4.554, 6.203], [3.075, 4.313, 6.897], [4.161, 9.939, 6.22], [9.985, 7.627, 11.827], [8.043, 7.101, 6.286], [4.098, 0.376, 10.283], [4.951, 3.144, 5.547], [3.866, 0.668, 8.701], [1.1, 3.578, 8.563], [8.564, 9.489, 8.652], [5.426, 1.963, 6.564], [2.016, 2.11, 11.276], [8.975, 4.841, 16.138], [9.339, 2.092, 8.292], [1.422, 2.11, 6.456], [8.844, 5.83, 5.69], [1.598, 0.598, 7.037], [10.507, 0.521, 10.276], [4.001, 9.7, 11.443], [9.638, 8.552, 10.523], [9.036, 8.365, 6.348], [6.128, 6.537, 12.133], [6.899, 2.22, 7.129], [7.499, 5.624, 12.274], [2.257, 0.732, 8.515], [5.103, 6.966, 10.996], [9.168, 10.094, 10.162], [7.51, 6.721, 7.784], [4.508, 1.939, 7.918], [8.569, 0.456, 6.395], [3.573, 6.471, 11.188], [2.414, 7.205, 12.117], [5.689, 4.797, 7.31], [4.724, 4.42, 15.013], [2.621, 10.382, 6.001], [6.006, 6.187, 8.082], [9.541, 4.578, 6.405], [8.461, 1.982, 6.91], [5.103, 8.6, 10.963], [5.749, 6.299, 9.643], [0.912, 6.888, 11.567], [9.264, 9.726, 7.185], [10.198, 2.433, 14.11], [5.21, 1.161, 13.5], [1.624, 3.633, 7.01], [10.021, 3.125, 10.501], [10.987, 1.863, 11.132], [5.227, 0.574, 5.749], [8.737, 6.588, 11.742], [0.638, 4.596, 6.146], [8.491, 8.953, 15.048], [5.017, 7.252, 7.362], [2.59, 6.73, 13.631], [9.918, 8.323, 14.618], [9.304, 4.631, 8.039], [4.519, 5.859, 5.212], [5.155, 7.275, 5.735], [0.322, 10.137, 7.229], [5.354, 2.257, 12.347], [2.655, 8.832, 11.784], [6.736, 7.377, 5.351], [4.204, -0.054, 12.894], [4.384, 8.617, 5.314], [4.37, 9.854, 7.86], [7.516, 5.422, 13.873], [1.136, 4.961, 15.56], [10.097, 5.185, 15.007], [8.979, 3.137, 5.888], [11.223, 9.079, 15.266], [10.008, 3.449, 8.924], [1.339, 2.139, 18.893], [7.958, 0.302, 10.874], [4.749, 2.373, 21.094], [3.063, 0.639, 18.488], [9.992, 0.962, 20.609], [4.751, 1.001, 22.569], [3.002, 3.491, 20.792], [6.223, 4.493, 17.218], [1.25, 2.377, 21.09], [8.296, 2.108, 18.986], [7.628, 0.331, 15.706], [4.623, 9.904, 18.592], [6.498, 0.963, 20.608], [4.747, 6.261, 22.54], [9.964, 4.029, 13.829], [6.919, 7.055, 16.714], [8.242, 7.446, 18.962], [3.004, 8.748, 20.78], [6.315, 5.582, 15.432], [2.849, 7.114, 16.859], [8.25, 3.822, 22.613], [3.245, 4.328, 17.004], [4.746, 3.819, 22.615], [1.253, 7.631, 21.061], [6.498, 4.969, 22.178], [9.998, 3.488, 20.798], [10.088, 7.442, 16.931], [4.756, 9.057, 22.599], [10.002, -0.293, 22.186], [1.405, 3.329, 17.108], [6.498, 3.489, 20.803], [1.252, 3.822, 22.607], [8.252, 7.628, 21.065], [4.692, 2.867, 16.653], [1.249, 6.261, 22.532], [6.495, 6.216, 20.586], [6.732, 2.039, 16.554], [10.003, 0.986, 18.5], [6.507, 8.746, 20.783], [3.002, 6.221, 20.582], [10.063, 8.704, 13.01], [11.362, 4.787, 18.299], [8.247, 1.003, 22.57], [1.254, 9.059, 22.599], [1.252, 1.002, 22.56], [9.984, 6.166, 18.51], [4.754, 7.629, 21.062], [8.247, 6.262, 22.541], [8.146, 3.348, 17.421], [4.986, 7.23, 18.743], [8.784, -0.082, 17.321], [1.116, -0.34, 18.283], [9.994, 6.218, 20.583], [8.256, 9.058, 22.604], [4.603, 2.137, 18.614], [9.979, 6.686, 14.408], [1.142, 7.416, 18.974], [3.001, 4.969, 22.171], [4.894, 7.015, 15.282], [8.247, 2.375, 21.096], [1.032, 2.178, 14.954], [3.163, 5.79, 15.387], [9.999, 4.969, 22.173], [4.449, 1.619, 14.846], [9.982, 2.481, 17.094], [6.505, -0.293, 22.187], [3.006, 0.965, 20.607], [1.307, 8.43, 17.236], [10.002, 8.746, 20.781], [3.005, -0.293, 22.185], [8.339, 4.854, 18.725], [6.726, 6.172, 18.534], [4.706, 8.487, 17.157], [2.85, 1.771, 16.768], [7.74, 2.151, 12.215], [6.085, 9.636, 16.198], [6.666, 0.558, 13.796], [8.342, 7.574, 9.49], [8.423, 8.398, 17.225], [6.704, 8.285, 15.079], [8.813, 1.776, 14.616], [3.043, 9.631, 16.647], [10.264, 1.724, 12.608], [3.727, 2.572, 11.463], [2.4, 0.34, 14.824], [7.475, 4.291, 11.433], [6.087, 0.71, 18.801], [2.593, 5.885, 18.682]]}, "notes_on_the_results": {"known_limit": "Where our DFT code holds a lanthanide's 4f shell in the core, it uses pslibrary's PAW files with an added f projector. That projector was set by agreement with VASP, so a repeat in VASP isn't wholly independent. "}, "run_times": ["melt and quench of 2 cells with the learned potential PET-MAD, 64 runs (158 atoms): 2,025 to 6,160 s each on 4 vCPUs (AMD EPYC, Intel Xeon).", "r²SCAN relaxation in our DFT code, 128 runs (158 atoms): 114 to 981 s each on 16 vCPUs (AMD EPYC, Intel Xeon).", "HSE06 single point in our DFT code, 4 runs (158 atoms): 711 to 928 s each on 16 vCPUs (Intel Xeon)."]}